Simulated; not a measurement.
{"formula": "Au4GaSnSb2", "space_group": "I4/mmm", "property": "electric field gradients and quadrupole couplings", "method": {"name": "r²SCAN", "program": "dft", "known_error": "These runs use's own PAW data, which differ from the ground state's."}, "notes": ["The gradients are for atoms at rest. Vzz is the tensor's principal value of largest size. A coupling is the size of eQVzz/h, for the isotope's tabulated quadrupole moment Q (Stone, IAEA, INDC(NDS)-0833, 2021). A site's number counts its element's sites in the structure's order.", "Spin–orbit coupling is left out, which can move the gradients at and beside Au, Sn and Sb. In our tests it moved some heavy elements' by next to nothing, and Bi's in Bi₂Se₃ by over half."], "caution": "Some of these results are doubtful; see the notes after them.", "structure": {"cell": {"a": 5.618, "c": 11.299}, "sites": [["Au", "4c", 0, 0.5, 0], ["Au", "4e", 0, 0, 0.2373], ["Ga", "2a", 0, 0, 0], ["Sn", "2b", 0, 0, 0.5], ["Sb", "4d", 0, 0.5, 0.25]], "relaxed_in": "r²SCAN", "starting_structure": "a calculated one from the Alexandria database"}, "values": {"sites": {"Au1": {"Vzz_1e21_V_per_m2": 10.5, "asymmetry": 0.0, "Vzz_axis": "at right angles to c (towards a neighbouring Ga)", "isotope": "197Au", "quadrupole_coupling_size_MHz": 139, "highest_NQR_line_MHz": 69.3}, "Au2": {"Vzz_1e21_V_per_m2": 14.5, "asymmetry": 0.0, "Vzz_axis": "along c (along its bonds to Ga and Sn)", "isotope": "197Au", "quadrupole_coupling_size_MHz": 192, "highest_NQR_line_MHz": 95.8}, "Ga": {"Vzz_1e21_V_per_m2": -1.7, "asymmetry": 0.0, "isotope": "69Ga", "quadrupole_coupling_size_MHz": 7.04, "highest_NQR_line_MHz": 3.52}, "Sn": {"Vzz_1e21_V_per_m2": 16.8, "asymmetry": 0.0}, "Sb": {"Vzz_1e21_V_per_m2": 3.58, "asymmetry": 0.0, "isotope": "121Sb", "quadrupole_coupling_size_MHz": 47.0, "highest_NQR_line_MHz": 14.1}}}, "ground_state": {"method": "r²SCAN", "program": "dft", "energy_above_hull_meV_per_atom": 59, "magnetic_order": "none"}, "notes_on_the_results": {"notes": ["By Löwdin's projections in the DFT code, Au1's d orbitals hold 9.61 electrons, and dxy + dx²−y² − (dxz + dyz)/2 − dz² is −0.03, with z along the axis of Vzz; Au2's d orbitals hold 9.61 electrons, and dxy + dx²−y² − (dxz + dyz)/2 − dz² is −0.02, with z along the axis of Vzz. These counts move charge from anions to cations, so they compare only between sites with like neighbours, and to about 0.03 electron. A positive imbalance makes Vzz more positive, but uneven p orbitals, which aren't counted, often outweigh it.", "The gradient at Au1 and Au2 is less sure than the known error says. Those of linear gold(I) were 11 to 38% too small, and those of square-planar gold(III) up to 1.9 mm/s off, most of all where the measured one is near zero.", "At Ga, Sn and Sb, a coarser mesh of k-points may change the gradient by up to a quarter, or by 0.04 × 10²¹ V/m² where it is small.", "The remaining notes are on the crystal's structure and ground state.", "The crystal's relaxation began in space group Fmmm with 8 atoms in the primitive cell, and ended within 0.03 Å of the higher symmetry of space group I4/mmm."]}, "run_times": {"this_property": ["r²SCAN single point with electric field gradients (8 atoms, 2,304 k-points): 88 s on 4 vCPUs (Intel Xeon).", "r²SCAN single point with electric field gradients on a coarser k-mesh as a check (8 atoms, 1,024 k-points): 82 s on 4 vCPUs (Intel Xeon).", "r²SCAN single point (8 atoms, 600 k-points): 36 s on 4 vCPUs (AMD EPYC).", "Together these used 14 vCPU-minutes."]}}